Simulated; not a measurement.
{"formula": "Mn2FeMoO6", "space_group": "P1", "property": "surface energy and band edges", "of": {"face": "(0 1 0)", "terminations": ["Fe, with O at 0.47 Å beneath it as cut", "O, with Mn at 0.31 Å, O at 0.61 Å and O at 1.11 Å beneath it as cut"]}, "method": {"name": "r²SCAN+U (U = 1.7 eV on Mn, 2.5 eV on Fe and 2.7 eV on Mo) on a slab", "program": "dft"}, "notes": ["The cut breaks 11.8 Fe–O (1.94 to 2.28 Å) and 11.8 Mn–O (2.06 to 2.24 Å) bonds per nm², for the two new faces together.", "The slab's two sides differ, so its energy and stress are their means, and any pair of numbers is in the order of the terminations.", "With a U, the d or f electrons at a face may have several states, and no other was sought.", "The slab is bare and stoichiometric. A learned potential (PET-OMat) chose its cut.", "The remaining notes are on the crystal's structure and ground state.", "The gap in r²SCAN+U may be too narrow, but a U on Mo or W can also open a gap in a crystal that is really a metal.", "r²SCAN+U can choose the wrong magnetic order, or give one to a crystal that really has none.", "With a U, an order of the d orbitals can distort a crystal far more than it really does."], "caution": "Some of these results are doubtful; see the notes after them.", "values": {"mean_surface_energy_J_per_m2": null, "ionisation_energy_eV": null, "electron_affinity_eV": null}, "structure": {"cell": {"a": 5.227, "b": 5.237, "c": 5.523, "alpha": 90.73, "beta": 118.04, "gamma": 119.35}, "sites": [["Mn", "1a", 0, 0, 0], ["Mn", "1a", 0.001, 0.4873, 0.5046], ["Fe", "1a", 0.4539, 0.2217, 0.6693], ["Mo", "1a", 0.4357, 0.7104, 0.1523], ["O", "1a", 0.2652, 0.3296, 0.8562], ["O", "1a", 0.2646, 0.428, 0.35], ["O", "1a", 0.5112, 0.071, 0.3602], ["O", "1a", 0.5166, 0.9303, 0.8625], ["O", "1a", 0.8862, 0.8158, 0.3556], ["O", "1a", 0.9313, 0.5858, 0.8676]], "relaxed_in": "r²SCAN+U (U = 1.7 eV on Mn, 2.5 eV on Fe and 2.7 eV on Mo)", "starting_structure": "a calculated one from the Open Quantum Materials Database", "slab": {"atoms": 50, "thickness_A": 21.7, "surface_cell": {"a": 5.23, "b": 5.54, "gamma": 118.3}}}, "ground_state": {"method": "r²SCAN+U", "program": "dft", "energy_above_hull_meV_per_atom": 68, "magnetic_order": "ferrimagnetic"}, "notes_on_the_results": {"notes": ["Those differ slightly, which adds to the error of any difference between the runs, and can by itself fail a check.", "As cut, the slab has an electric field inside, from a polar cut or from charge that passes between its sides, and it wasn't relaxed. Another termination of this face needn't have one. Such a field tilts a slab's levels, and makes its energy depend on its thickness. So its figures are unreliable, and none is given as a value.", "The remaining notes are on the crystal's structure and ground state.", "The crystal's relaxation began in space group R3 with 10 atoms in the primitive cell, and didn't keep that symmetry.", "In rougher runs, whose k-points may differ, another magnetic order lies only 3.7 meV per Mn or Fe or Mo atom above the one that is given, and has a gap in r²SCAN+U that is about 0.4 eV wider."], "on_the_method": {"known_error": "None applies, since it gives no value."}}, "run_times": {"this_property": ["The learned potential PET-OMat, first guess at the structure, which DFT may not use (10 atoms): 9 s on 4 vCPUs (AMD EPYC).", "The learned potential PET-OMat, screening and relaxations of candidate slabs, 3 runs (at most 96 atoms): from 2.0 min (1 face) to 4.8 min (15 faces) on 16 vCPUs, summing to 9.8 min.", "r²SCAN+U single point, 2 runs (50 atoms, 36 k-points, spin-polarised, cell with vacuum): 19 to 40 min each on 16 vCPUs.", "r²SCAN+U single point, 5 runs (spin-polarised, cell with vacuum): from 66 min (50 atoms, 110 k-points) to 2.1 h (100 atoms, 24 k-points) on 32 vCPUs (Intel Xeon), summing to 7.8 h.", "r²SCAN+U single point, 12 runs (spin-polarised): from 17 s (10 atoms, 288 k-points) to 12 min (50 atoms, 36 k-points, cell with vacuum) on 16 vCPUs, summing to 38 min.", "r²SCAN+U relaxation in a fixed cell (30 atoms, 25 k-points, spin-polarised, cell with vacuum, 14 steps): 24 min on 16 vCPUs (Intel Xeon).", "r²SCAN+U relaxation in a fixed cell, 4 runs (spin-polarised): from 2.2 min (10 atoms, 288 k-points, 7 steps) to 23 min (50 atoms, 49 k-points, cell with vacuum, 10 steps) on 16 vCPUs (Intel Xeon), summing to 38 min.", "r²SCAN+U single point with band energies, 2 runs (spin-polarised): 13 s (10 atoms, 210 k-points, bands at 1 k-point) and 10 min (50 atoms, 121 k-points, bands at 38 k-points, cell with vacuum) on 16 vCPUs.", "r²SCAN+U single point with band energies (10 atoms, 4×4×4 k-mesh, bands at 1 k-point, spin-polarised): 25 s on 4 vCPUs (Intel Xeon).", "HSE06 single point with band energies, 2 runs (10 atoms, 4×4×4 k-mesh, bands at 5 k-points, spin-polarised): 25 to 31 s each on 16 vCPUs (AMD EPYC).", "PBEsol+U single point, 2 runs (10 atoms, 3×3×3 k-mesh, spin-polarised): 7 to 11 s each on 4 vCPUs (Intel Xeon).", "PBEsol+U search for the lowest filling of the orbitals (10 atoms, 3×3×3 k-mesh, spin-polarised, light settings): 60 s on 4 vCPUs (Intel Xeon).", "HSE06 single point (30 atoms, 16 k-points, spin-polarised, cell with vacuum): 73 min on 16 vCPUs (AMD EPYC).", "r²SCAN+U single point, out of memory, 3 runs (spin-polarised, cell with vacuum): from 8 s (50 atoms, 110 k-points) to 44 s (100 atoms, 60 k-points) on 32 vCPUs (Intel Xeon), summing to 77 s.", "r²SCAN+U single point, with its SCF unconverged, 3 runs (spin-polarised, cell with vacuum): from 1.8 h (50 atoms, 110 k-points) to 4.5 h (100 atoms, 60 k-points) on 32 vCPUs (Intel Xeon), summing to 9.3 h.", "Together these used 615 vCPU-hours.", "These runs were for 5 cuts of its faces together."]}}